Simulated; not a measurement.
{"property": "binding energies and charge levels of a defect pair", "host": "wurtzite AlN", "formula": "AlN", "space_group": "P6_3mc", "defect": "B on a site of Al next to a vacancy of Al", "symbol": "B_Al–v_Al", "method": "The defects' values and the gaps are calculated by DFT, and not measured. The main ones are the hybrid HSE06's, with PBE0's and r²SCAN's beside them where those were obtained. The program is the DFT code (and for some runs version 0.2.0), a plane-wave PAW code, at 420 eV, with one mean-value k-point in each supercell. In every functional the cell is held at r²SCAN's lattice, and the host's sites and the distances between them are r²SCAN's. At each charge r²SCAN relaxed many starts in the small cell (sites, bonds made or broken, spins and random moves), and the best of those in the main cell. HSE06 then relaxed the best few at the charges that might be stable, with further starts where a carrier might settle on one atom. PBE0, whose gap is wider, relaxed HSE06's lowest states again. Charged cells have Kumagai and Oba's correction (Phys. Rev. B 89, 195205), by our own code, with the static permittivity. Band edges are the perfect crystal's in the same functional, a hybrid's from a coarse mesh plus r²SCAN's change to a fine one, and they aren't shifted to the measured gap. As a check of the size, r²SCAN's lowest structures were relaxed again in the large cell. There is no spin–orbit coupling, dispersion term or vibrational energy. Each run's spin is collinear and fixed. Open shells with no net spin were tried only on dangling bonds in a covalent crystal, or where some moments had turned over by themselves. Holes on separate anions were mostly tried only with parallel spins, so their net spin is undecided.", "known_error": "Against 60 measured levels of pairs, most of them in Si and none a deep one in an oxide, this method's HSE06 missed by 0.09 eV on average and by at most 0.42, so close levels or spins may be in the wrong order, and 14 of the 60 came out metastable or at or beyond a band's edge. Against 18 measured binding energies HSE06 missed by 0.21 eV on average and by at most 0.74, nearly always binding too strongly. Other functionals' values weren't checked against measurements. Levels in wide-gap oxides and nitrides are probably less sure, since they move with the share of exact exchange. The large cell moved about 95% of r²SCAN's levels and bindings by 0.09 eV or less, though it tends to move a layered host's further. Searching 61 defects again, with three times the random moves, found a lower state in HSE06 for 5 of them, by 0.2 to 0.5 eV, and at 7 of 183 stable charges.", "definitions": "The two parts are nearest neighbours of their kinds of site, and an interstitial lies beside its partner or on an atom beside it. A binding energy is the separate parts' energy less the pair's, so it's positive where they attract. At a fixed charge the parts share it in the cheapest way that their counted states allow, which may leave a hole (h⁺) or an electron (e⁻) to the crystal. At a given Fermi level each has its own stable charge, and electrons come and go at that level. A neutral defect is the lowest of its neutral state and its charged ones with their carriers given to the crystal, at the band's edge or self-trapped. Each charge has the lowest sites, shape and spin that were found for it, so a level may join states on unlike sites. Levels are thermodynamic. Stable charges, structures and unlabelled values are HSE06's. A level at or just beyond an edge is of a localised state, and may lie inside the real gap, above all where HSE06's is too narrow. Another functional's values are for the same charges, from its own valence band, and may lie outside its own gap. They're left out where no such state was obtained in it, or its lowest isn't counted. A state isn't counted if a carrier has over 30% of its weight spread on the far half of the atoms, so shallow, hydrogen-like levels are missing, and such a donor or acceptor shows as charged across the gap. Nor is one in which the host breaks down at an extreme charge, by joining its anions with more holes than the parts bring or by further atoms leaving their sites, though most that have a milder charge's shape do count, as do most pairs with v_O at +2. Such states weren't searched in full. A state's energy is its cell's less the perfect cell's, with its electrons exchanged at the valence band's top and no reservoir for its atoms. Its nearest atoms are in Å from its middle. An atom's moment is the spin in its share of the cell, which can be a neighbour's dangling bond's. A small v is a vacancy.", "notes_with_values_in_HSE06_unless_they_name_another_method": ["Some of these results are doubtful; see the notes after them."], "band_gap_eV": {"HSE06": 5.6, "PBE0": 6.32, "r2SCAN": 4.88}, "binding_energies": {"at_fixed_charge": [{"reaction": "B_Al(+1) + v_Al(+1) + h⁺ → B_Al–v_Al(+3)", "binding_eV": {"HSE06": 0.53}}, {"reaction": "B_Al(0) + v_Al(+1) → B_Al–v_Al(+1)", "binding_eV": {"HSE06": 0.59, "PBE0": 0.59, "r2SCAN": 0.58, "r2SCAN_in_the_large_cell": 0.55}}, {"reaction": "B_Al(0) + v_Al(0) → B_Al–v_Al(0)", "binding_eV": {"HSE06": 0.51, "PBE0": 0.52, "r2SCAN": 0.5, "r2SCAN_in_the_large_cell": 0.48}}, {"reaction": "B_Al(0) + v_Al(-1) → B_Al–v_Al(-1)", "binding_eV": {"HSE06": 0.54, "PBE0": 0.54, "r2SCAN": 0.51, "r2SCAN_in_the_large_cell": 0.48}}, {"reaction": "B_Al(0) + v_Al(-2) → B_Al–v_Al(-2)", "binding_eV": {"HSE06": 0.45, "PBE0": 0.45, "r2SCAN": 0.4, "r2SCAN_in_the_large_cell": 0.46}}, {"reaction": "B_Al(0) + v_Al(-3) → B_Al–v_Al(-3)", "binding_eV": {"HSE06": 0.31, "PBE0": 0.31, "r2SCAN": 0.34, "r2SCAN_in_the_large_cell": 0.32}}], "by_fermi_level_in_HSE06": [{"fermi_level": "the valence band's top", "reaction": "B_Al(+1) + v_Al(+1) → B_Al–v_Al(+3) + e⁻", "binding_eV": {"HSE06": 0.53}}, {"fermi_level": "mid-gap", "reaction": "B_Al(0) + v_Al(-2) → B_Al–v_Al(-2)", "binding_eV": {"HSE06": 0.45}}, {"fermi_level": "the conduction band's bottom", "reaction": "B_Al(0) + v_Al(-3) → B_Al–v_Al(-3)", "binding_eV": {"HSE06": 0.31}}], "between_neutral_defects_in_HSE06": {"binding_eV": {"HSE06": 0.51}, "with_their_carriers_in_the_crystal": []}, "further_apart_in_r2SCAN": {"charge": -3, "about": "Some pairings beyond nearest neighbours, on the nearest pair's kinds of site, each relaxed once at its spin, with no search. A negative energy means that it's bound more strongly.", "pairings": [{"sites_apart_Å": 4.37, "energy_above_the_nearest_pair_eV": {"r2SCAN": 0.34}}, {"sites_apart_Å": 4.37, "energy_above_the_nearest_pair_eV": {"r2SCAN": 0.35}}, {"sites_apart_Å": 4.37, "energy_above_the_nearest_pair_eV": {"r2SCAN": 0.36}}]}}, "stable_charges_in_HSE06": [3, 1, 0, -1, -2, -3], "charge_transition_levels": [{"transition": "(+3/+1)", "above_valence_band_eV": {"HSE06": 0.24, "PBE0": 0.61, "r2SCAN": -0.44, "r2SCAN_in_the_large_cell": -0.42}, "below_conduction_band_in_HSE06_eV": 5.36}, {"transition": "(+1/0)", "above_valence_band_eV": {"HSE06": 1.09, "PBE0": 1.49, "r2SCAN": 0.41, "r2SCAN_in_the_large_cell": 0.41}, "below_conduction_band_in_HSE06_eV": 4.51}, {"transition": "(0/-1)", "above_valence_band_eV": {"HSE06": 2.01, "PBE0": 2.37, "r2SCAN": 1.49, "r2SCAN_in_the_large_cell": 1.51}, "below_conduction_band_in_HSE06_eV": 3.59}, {"transition": "(-1/-2)", "above_valence_band_eV": {"HSE06": 2.49, "PBE0": 2.86, "r2SCAN": 2.05, "r2SCAN_in_the_large_cell": 1.98}, "below_conduction_band_in_HSE06_eV": 3.11}, {"transition": "(-2/-3)", "above_valence_band_eV": {"HSE06": 2.98, "PBE0": 3.36, "r2SCAN": 2.44, "r2SCAN_in_the_large_cell": 2.48}, "below_conduction_band_in_HSE06_eV": 2.61}], "levels_of_metastable_charges_between": [{"transition": "(+3/+2)", "above_valence_band_eV": {"HSE06": 0.33}, "below_conduction_band_in_HSE06_eV": 5.27}, {"transition": "(+2/+1)", "above_valence_band_eV": {"HSE06": 0.14}, "below_conduction_band_in_HSE06_eV": 5.45}], "parts_alone": {"B_Al": {"stable_charges_in_HSE06": [1, 0], "charge_transition_levels": [{"transition": "(+1/0)", "above_valence_band_eV": {"HSE06": 0.54, "PBE0": 0.92, "r2SCAN": 0.04, "r2SCAN_in_the_large_cell": 0.04}, "below_conduction_band_in_HSE06_eV": 5.06}]}, "v_Al": {"stable_charges_in_HSE06": [1, 0, -1, -2, -3], "charge_transition_levels": [{"transition": "(+1/0)", "above_valence_band_eV": {"HSE06": 1.01, "PBE0": 1.41, "r2SCAN": 0.33, "r2SCAN_in_the_large_cell": 0.35}, "below_conduction_band_in_HSE06_eV": 4.59}, {"transition": "(0/-1)", "above_valence_band_eV": {"HSE06": 2.03, "PBE0": 2.39, "r2SCAN": 1.5, "r2SCAN_in_the_large_cell": 1.51}, "below_conduction_band_in_HSE06_eV": 3.57}, {"transition": "(-1/-2)", "above_valence_band_eV": {"HSE06": 2.4, "PBE0": 2.77, "r2SCAN": 1.94, "r2SCAN_in_the_large_cell": 1.96}, "below_conduction_band_in_HSE06_eV": 3.2}, {"transition": "(-2/-3)", "above_valence_band_eV": {"HSE06": 2.85, "PBE0": 3.22, "r2SCAN": 2.38, "r2SCAN_in_the_large_cell": 2.34}, "below_conduction_band_in_HSE06_eV": 2.75}]}}, "states": [{"method": "HSE06", "charge": 3, "stable_for_fermi_levels_eV": [0.0, 0.24], "net_spin_μB": 2, "structure": "One N lies 0.97 Å from a 4-fold site of Al, with 1 N at 1.42 Å and 1 B at 1.47 Å. One B lies 0.52 Å from a 4-fold site of Al, with 3 N at 1.47 to 1.48 Å. A 4-fold site of N is empty, 1.59 Å from the N and 2.19 Å from the B. A 4-fold site of Al is empty, 3.28 Å from the N and 3.11 Å from the B. The two empty sites are 1.89 Å apart. Those two atoms are 1.47 Å apart. Its largest moments, in μB, are 0.85 on N, -0.83 on N, 0.82 on N, 0.68 on N and 0.16 on N. With opposed moments it may be a broken-symmetry stand-in, in which case the true spin state and the gaps to other spins may differ.", "energy_eV": {"HSE06": 929.929}, "of_which_Kumagai_Oba_correction_eV": 1.261, "nearest_atoms": ["N -1.19 -0.54 -0.23", "B -1.13 0.75 0.49", "N -2.58 -0.69 -0.49", "N -1.14 2.00 -0.28", "N -1.14 0.50 1.95", "Al 0.23 -2.46 0.18", "N 1.95 2.36 -0.50", "N 1.95 0.36 2.29", "N 3.71 -0.66 -0.51", "Al 0.37 -0.56 -2.95", "Al -2.75 -2.49 0.16"], "next_state_found": {"method": "HSE06", "higher_by_eV": {"HSE06": 0.0}, "net_spin_μB": 0, "structure": "One B lies 0.47 Å from a 4-fold site of Al, with 3 N at 1.48 to 1.49 Å. One N lies between the sites, with 1 N at 1.41 Å, 1 B at 1.49 Å and 1 Al at 2.14 Å. A 4-fold site of N is empty, 2.17 Å from the B and 1.63 Å from the N. A 4-fold site of Al is empty, 3.17 Å from the B and 3.06 Å from the N. The two empty sites are 1.89 Å apart. Those two atoms are 1.49 Å apart. Its largest moments, in μB, are 0.84 on N, 0.84 on N, -0.80 on N, -0.66 on N and -0.18 on N. With opposed moments it may be a broken-symmetry stand-in, in which case the true spin state and the gaps to other spins may differ."}}, {"method": "HSE06", "charge": 2, "stable_for_fermi_levels_eV": null, "net_spin_μB": 3, "structure": "One N lies 0.96 Å from a 4-fold site of Al, with 1 N at 1.42 Å and 1 B at 1.48 Å. One B lies 0.52 Å from a 4-fold site of Al, with 3 N at 1.47 to 1.48 Å. A 4-fold site of N is empty, 1.60 Å from the N and 2.20 Å from the B. A 4-fold site of Al is empty, 3.28 Å from the N and 3.11 Å from the B. The two empty sites are 1.89 Å apart. Those two atoms are 1.48 Å apart. Its largest moments, in μB, are 0.77 on N, 0.75 on N, 0.68 on N, 0.26 on N and 0.16 on N.", "energy_eV": {"HSE06": 930.256}, "of_which_Kumagai_Oba_correction_eV": 0.431}, {"method": "HSE06", "charge": 1, "stable_for_fermi_levels_eV": [0.24, 1.09], "net_spin_μB": 0, "structure": "One B lies on a 4-fold site of Al, with 4 N at 1.59 to 1.66 Å. A 4-fold site of Al is empty, 3.18 Å from the B. Its largest moments, in μB, are 0.84 on N, 0.84 on N, -0.83 on N and -0.81 on N. With opposed moments it may be a broken-symmetry stand-in, in which case the true spin state and the gaps to other spins may differ.", "energy_eV": {"HSE06": 930.4}, "of_which_Kumagai_Oba_correction_eV": 0.034, "nearest_atoms": ["B -1.59 0.01 0.02", "N -0.43 -0.90 -0.60", "N -1.53 0.00 1.67", "N -2.92 -0.80 -0.54", "N -1.54 1.57 -0.54", "N 1.60 2.01 -0.68", "N 1.60 0.00 2.11", "N 3.38 -1.02 -0.68"], "next_state_found": {"method": "HSE06", "higher_by_eV": {"HSE06": 0.0}, "net_spin_μB": 2, "structure": "One B lies on a 4-fold site of Al, with 4 N at 1.59 to 1.66 Å. A 4-fold site of Al is empty, 3.18 Å from the B. Its largest moments, in μB, are 0.85 on N, 0.85 on N, 0.83 on N and -0.80 on N. With opposed moments it may be a broken-symmetry stand-in, in which case the true spin state and the gaps to other spins may differ."}}, {"method": "HSE06", "charge": 0, "stable_for_fermi_levels_eV": [1.09, 2.01], "net_spin_μB": 3, "structure": "One B lies on a 4-fold site of Al, with 4 N at 1.59 to 1.66 Å. A 4-fold site of Al is empty, 3.18 Å from the B. Its largest moments, in μB, are 0.79 on N, 0.71 on N, 0.69 on N and 0.46 on N.", "energy_eV": {"HSE06": 931.494}, "of_which_Kumagai_Oba_correction_eV": 0, "nearest_atoms": ["B -1.59 0.00 0.02", "N -0.43 -0.89 -0.59", "N -1.54 0.00 1.67", "N -1.54 1.57 -0.54", "N -2.93 -0.80 -0.54", "N 1.60 0.00 2.01", "N 1.60 1.97 -0.66", "N 3.33 -0.99 -0.66"], "next_state_found": {"method": "HSE06", "higher_by_eV": {"HSE06": 0.06}, "net_spin_μB": 1, "structure": "One B lies on a 4-fold site of Al, with 4 N at 1.59 to 1.66 Å. A 4-fold site of Al is empty, 3.18 Å from the B. Its largest moments, in μB, are -0.83 on N, 0.78 on N, 0.77 on N and 0.20 on N. With opposed moments it may be a broken-symmetry stand-in, in which case the true spin state and the gaps to other spins may differ."}}, {"method": "HSE06", "charge": -1, "stable_for_fermi_levels_eV": [2.01, 2.49], "net_spin_μB": 2, "structure": "One B lies on a 4-fold site of Al, with 4 N at 1.59 to 1.66 Å. A 4-fold site of Al is empty, 3.18 Å from the B. Its largest moments, in μB, are 0.81 on N, 0.76 on N and 0.10 on N.", "energy_eV": {"HSE06": 933.5}, "of_which_Kumagai_Oba_correction_eV": 0.354, "nearest_atoms": ["B -1.59 0.01 0.02", "N -0.44 -0.90 -0.59", "N -1.54 1.57 -0.53", "N -1.54 0.00 1.67", "N -2.93 -0.80 -0.54", "N 1.59 1.92 -0.61", "N 3.29 -1.00 -0.61", "N 1.59 -0.01 2.10"], "next_state_found": {"method": "HSE06", "higher_by_eV": {"HSE06": 0.12}, "net_spin_μB": 2, "structure": "One B lies on a 4-fold site of Al, with 4 N at 1.59 to 1.67 Å. A 4-fold site of Al is empty, 3.16 Å from the B. Its largest moments, in μB, are 0.81 on N and 0.79 on N."}}, {"method": "HSE06", "charge": -2, "stable_for_fermi_levels_eV": [2.49, 2.98], "net_spin_μB": 1, "structure": "One B lies on a 4-fold site of Al, with 4 N at 1.59 to 1.67 Å. A 4-fold site of Al is empty, 3.18 Å from the B. Its largest moments, in μB, are 0.82 on N.", "energy_eV": {"HSE06": 935.99}, "of_which_Kumagai_Oba_correction_eV": 1.147, "nearest_atoms": ["B 0.80 1.37 0.02", "N -0.56 0.84 -0.60", "N 0.77 1.34 1.67", "N 2.13 0.55 -0.54", "N 0.77 2.95 -0.55", "N 0.88 -2.35 -0.65", "N -2.52 -2.35 -0.66", "N -0.80 -1.36 2.22"], "next_state_found": {"method": "HSE06", "higher_by_eV": {"HSE06": 0.16}, "net_spin_μB": 1, "structure": "One B lies on a 4-fold site of Al, with 4 N at 1.52 to 1.74 Å. A 4-fold site of Al is empty, 3.15 Å from the B. Its largest moments, in μB, are 0.82 on N."}}, {"method": "HSE06", "charge": -3, "stable_for_fermi_levels_eV": [2.98, 5.6], "net_spin_μB": 0, "structure": "One B lies on a 4-fold site of Al, with 4 N at 1.51 to 1.74 Å. A 4-fold site of Al is empty, 3.11 Å from the B.", "energy_eV": {"HSE06": 938.974}, "of_which_Kumagai_Oba_correction_eV": 2.25, "nearest_atoms": ["B -1.56 -0.03 0.00", "N -0.42 -0.85 -0.55", "N -1.57 0.03 1.70", "N -3.01 -0.76 -0.51", "N -1.57 1.62 -0.53", "N 1.58 2.02 -0.64", "N 3.29 -0.97 -0.63", "N 1.56 0.04 2.35"], "next_state_found": {"method": "HSE06", "higher_by_eV": {"HSE06": 0.09}, "net_spin_μB": 0, "structure": "One B lies 0.33 Å from a 4-fold site of Al, with 3 N at 1.45 to 1.61 Å. A 4-fold site of Al is empty, 2.82 Å from the B."}}], "search": {"charges_tried": [-5, -4, -3, -2, -1, 0, 1, 2, 3, 4, 5], "r2SCAN_relaxations_in_the_small_cell": 666, "r2SCAN_relaxations_in_the_main_cell": 81, "HSE06_relaxations": 35}, "host_crystal": {"lattice": "relaxed in r²SCAN", "primitive_cell_Å": ["3.1066 0.0000 0.0000", "-1.5533 2.6904 0.0000", "0.0000 0.0000 4.9785"], "atoms_Å": ["Al 0.0000 1.7936 0.0010", "Al 1.5533 0.8968 2.4902", "N 0.0000 1.7936 1.9008", "N 1.5533 0.8968 4.3900"], "static_permittivity_in_r2SCAN_xx_yy_zz": [7.7, 7.7, 9.1], "supercells": {"small": {"atoms": 72, "nearest_image_Å": 9.6}, "main": {"atoms": 160, "nearest_image_Å": 12.4, "matrix": [[-4, 0, 0], [1, -2, 2], [2, 5, 0]], "k_point": [0.188, 0.145, 0.25]}, "large": {"atoms": 320, "nearest_image_Å": 15.9}}}, "notes_on_the_results": {"notes_with_values_in_HSE06_unless_they_name_another_method": ["B_Al–v_Al(+3) is metastable: in r²SCAN the same atoms are 2.61 eV lower as another defect, which isn't counted and wasn't itself searched. There: One N lies on a 4-fold site of Al, with 3 N at 1.57 to 1.59 Å. One B lies 0.52 Å from a 4-fold site of Al, with 3 N at 1.52 Å. A 4-fold site of N is empty, 2.01 Å from the N and 2.41 Å from the B. Those two atoms are 3.66 Å apart. Of the host's other atoms, these have drawn together: Al–N from 3.08 to 2.30 Å.", "B_Al–v_Al(+3) has another spin within 0.1 eV, so its spin is undecided.", "B_Al–v_Al(+3) has more of the host's atoms off their sites than at -3, so its further carriers may be held by the rearranged host as much as by the defect.", "B_Al–v_Al(+1) has another spin within 0.1 eV, so its spin is undecided.", "B_Al–v_Al(0) has another spin within 0.1 eV, so its spin is undecided.", "In r²SCAN, at some Fermi levels, the atoms of B_Al–v_Al are lower as another defect of charge +3, which isn't counted. There: One N lies on a 4-fold site of Al, with 3 N at 1.57 to 1.59 Å. One B lies 0.52 Å from a 4-fold site of Al, with 3 N at 1.52 Å. A 4-fold site of N is empty, 2.01 Å from the N and 2.41 Å from the B. Those two atoms are 3.66 Å apart. Of the host's other atoms, these have drawn together: Al–N from 3.08 to 2.30 Å.", "B_Al–v_Al(+2) has a state in which atoms of the host have joined or left their sites to take the further holes, which isn't counted. It would lie under the less positive charges for a Fermi level below 0.44 eV.", "v_Al(+1) has another spin within 0.1 eV, so its spin is undecided.", "In r²SCAN, at some Fermi levels, the atoms of v_Al are lower as another defect of charge +3, which isn't counted. There: One N lies on a 4-fold site of Al, with 3 N at 1.57 to 1.58 Å. A 4-fold site of N is empty, 2.01 Å from the N. Of the host's other atoms, these have drawn together: Al–N from 3.08 to 2.26 Å."]}, "run_times": ["search of many r²SCAN relaxations, four at a time, in the small cell, 15 runs (71 to 72 atoms): 372 to 1,619 s each on 16 vCPUs (AMD EPYC).", "r²SCAN relaxation, in the main cell, 85 runs: 26 to 251 s each on 8 vCPUs (AMD EPYC).", "HSE06 band edges, in the primitive cell (4 atoms): 8 s on 32 vCPUs (AMD EPYC).", "r²SCAN band edges, in the primitive cell, 2 runs (4 atoms): 6 to 10 s each on 32 vCPUs (AMD EPYC).", "HSE06 relaxation, in the main cell, 36 runs: 5 to 88 s each on one H100.", "r²SCAN relaxation, in the large cell: 29 s on 32 vCPUs (AMD EPYC).", "r²SCAN relaxation, in the large cell, 6 runs: 5 to 8 s each on one H100.", "PBE0 relaxation, in the main cell, 7 runs: 4 to 56 s each on one H100.", "PBE0 band edges, in the primitive cell (4 atoms): 9 s on 32 vCPUs (AMD EPYC)."]}